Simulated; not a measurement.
{"formula": "MgAl2O4", "space_group": "Fd-3m", "property": "a dopant's or impurity's charge states, levels and formation energy", "of": {"defect": "C on Mg's site"}, "series": ["Guests on Mg's site in MgAl2O4 (Fd-3m)", "C on Mg's site in different crystals"], "results": {"r²SCAN": {"method": {"name": "r²SCAN supercell at one k-point, searched from several starting structures in PBEsol, corrected for its size, and set against HSE06's band edges, with the energies of the states that are stable or nearly so from a larger supercell of 182 atoms", "program": "VASP 6.6.1 for the supercells and the alignment of the band edges, and our DFT code for the host's permittivities, gap in HSE06 and competing phases, with our own scripts for the search, the relaxations and the size correction", "known_error": "As it's run here, against 16 measured levels of s and p elements on a site (12 in Si or Ge), this method was 0.09 eV off on average, or 7% of the gap (34% at worst), where guessing mid-gap is 31% off. That passed our mark. It gave no value for 2 more. The tests of the method as it's run here weren't blind: the calculation, and our rules for which values count, were refined after results on those cases had been seen, though nothing was fitted to them. Formation energies were checked only for 8 interstitial 3d metals in Si, and were 0.43 eV (16%) from measured ones on average, and mostly too low.", "formation_energies": "They are VASP's, all lowered by 0.34 eV, which is our DFT code's difference from it on single points at a charge of +2, each with its own elements. That is because VASP's PAW files here are lighter. At a charge of −2 the shifted energy still lies about 0.19 eV below our DFT code's. The codes' difference can change with the guest's valence and bonds, so at another charge most of that shift may not apply."}, "values": {"host_band_gap_in_HSE06_eV": 7.18, "stable_charges": [2, 0, -1, -2], "further_charges_may_be_stable": true, "transition_levels": [{"charges": "+2/0", "above_valence_band_eV": 4.5, "below_conduction_band_eV": 2.68}, {"charges": "0/-1", "above_valence_band_eV": 5.22, "below_conduction_band_eV": 1.96}, {"charges": "-1/-2", "above_valence_band_eV": 5.67, "below_conduction_band_eV": 1.51}], "formation_energy_with_fermi_level_at_valence_band_top_eV": {"+2": -3.13, "+1": 1.41, "0": 5.88, "-1": 11.1, "-2": 16.77}, "formation_energy_with_fermi_level_in_mid_gap_eV": 4.05, "growth_for_these_energies": {"favours_the_defect": "most", "chemical_potentials_from_elements_at_0_K_eV": {"C": 0.0, "Mg": -3.85}, "in_equilibrium_with": ["elemental C", "solid MgCO₃ from the Materials Project", "solid Al₂O₃ from the Materials Project"]}, "unpaired_electrons": {"+2": 0, "0": 0, "-1": 1, "-2": 2}}, "bader_charges": {"method": "Bader's partition of r²SCAN's density in our DFT code, on VASP's structures and spins, in units of e. They are usually much smaller than formal charges.", "by_the_cell's_charge": {"+2": {"guest": 2.3, "atom_that_it_replaces": 1.75, "nearest_neighbours": [{"element": "O", "count": 3, "mean_charge": -1.39, "in_the_perfect_crystal": -1.73}]}, "0": {"guest": 1.04, "atom_that_it_replaces": 1.75, "nearest_neighbours": [{"element": "O", "count": 2, "mean_charge": -1.45, "in_the_perfect_crystal": -1.73}]}, "−1": {"guest": 0.38, "atom_that_it_replaces": 1.75, "nearest_neighbours": [{"element": "O", "count": 1, "mean_charge": -1.37, "in_the_perfect_crystal": -1.73}]}, "−2": {"guest": -0.36, "atom_that_it_replaces": 1.75, "nearest_neighbours": [{"element": "O", "count": 1, "mean_charge": -1.35, "in_the_perfect_crystal": -1.73}]}}}, "second_code": {"method": "Our DFT code repeated the stable states in r²SCAN as single points on VASP's structures and spins, with its own PAW files and its own energies of the elements. It then searched each for a lower electronic state, with the spin free and the atoms held. The structures, the band edges, any change in a larger supercell and any hydrogen-like estimate are taken from the first calculation, so those aren't checked.", "levels_above_valence_band": {"(+2/0)": {"VASP_eV": 4.5, "dft_eV": 4.58, "difference_as_percent_of_the_gap": 1.1}, "(0/−1)": {"VASP_eV": 5.22, "dft_eV": 5.22, "difference_as_percent_of_the_gap": 0.1}, "(−1/−2)": {"VASP_eV": 5.67, "dft_eV": 5.7, "difference_as_percent_of_the_gap": 0.3}}, "formation_energy_from_the_elements_in_mid_gap": {"VASP_eV": 8.23, "dft_eV": 7.9, "difference_as_percent": -4.1}, "search_by_charge": {"+2": "It found no state more than 0.05 eV lower.", "0": "It found no state more than 0.05 eV lower.", "−1": "It found no state more than 0.05 eV lower.", "−2": "It found no state more than 0.05 eV lower."}}, "g0w0": {"method": "Our DFT code ran G₀W₀ from r²SCAN, without spin–orbit coupling, on the host's own cell, with a k-mesh of 3×3×3, and on the defect's closed shells, with the supercell's 84 sites and one k-point. A closed shell's quasiparticle gives the level with the atoms held, and our own code corrects that for the cell's size, taking its charge as a point. VASP's energy of the relaxation that follows is added where an electron leaves, and subtracted where one arrives. A level that takes several electrons at once is the mean of its steps. These levels weren't converged in the cell's size or checked against measurements, and a d or f level can depend strongly on the functional from which G₀W₀ starts.", "host's_gap_eV": 8.76, "levels": {"(+2/0)": {"r²SCAN's_level_as_percent_of_HSE06's_gap": 63, "G₀W₀'s_level_above_its_valence_band_eV": 5.33, "as_percent_of_its_gap": 61, "steps": [{"from_charge": 2, "to_charge": 1, "G₀W₀'s_level_with_the_atoms_held_eV": 7.38, "r²SCAN's_relaxation_energy_eV": 1.77, "change_in_a_larger_supercell_eV": -0.09}, {"from_charge": 0, "to_charge": 1, "G₀W₀'s_level_with_the_atoms_held_eV": 2.68, "r²SCAN's_relaxation_energy_eV": 2.44, "change_in_a_larger_supercell_eV": 0.02}]}, "(0/−1)": {"r²SCAN's_level_as_percent_of_HSE06's_gap": 73, "G₀W₀'s_level_above_its_valence_band_eV": 6.14, "as_percent_of_its_gap": 70, "steps": [{"from_charge": 0, "to_charge": -1, "G₀W₀'s_level_with_the_atoms_held_eV": 8.7, "r²SCAN's_relaxation_energy_eV": 2.54, "change_in_a_larger_supercell_eV": -0.02}]}}}}, "HSE06": {"method": {"name": "HSE06 supercell at one k-point, with the atoms relaxed from where r²SCAN left them after a search in PBEsol, and corrected for its size, with r²SCAN's changes of energy in a larger supercell of 182 atoms", "program": "Our DFT code, after the semilocal runs in VASP 6.6.1, with our own scripts for the search, the relaxations and the size correction", "known_error": "As it's run here, against 18 measured levels of s and p elements on a site (13 in Si or Ge), this method was 0.08 eV off on average, or 9% of the gap (36% at worst), and mostly too high, where guessing mid-gap is 32% off. That passed our mark. The tests of the method as it's run here weren't blind: the calculation, and our rules for which values count, were refined after results on those cases had been seen, though nothing was fitted to them."}, "values": {"host_band_gap_eV": 7.18, "stable_charges": [2, 0, -1, -2], "further_charges_may_be_stable": true, "transition_levels": [{"charges": "+2/0", "above_valence_band_eV": 4.6, "below_conduction_band_eV": 2.58}, {"charges": "0/-1", "above_valence_band_eV": 5.29, "below_conduction_band_eV": 1.89}, {"charges": "-1/-2", "above_valence_band_eV": 5.67, "below_conduction_band_eV": 1.51}]}}, "DD-RSH-CAM": {"method": {"name": "DD-RSH-CAM supercell at one k-point, with the atoms relaxed from where r²SCAN left them after a search in PBEsol, and corrected for its size, with r²SCAN's changes of energy in a larger supercell of 182 atoms", "program": "Our DFT code, after the semilocal runs in VASP 6.6.1, with our own scripts for the search, the relaxations and the size correction", "known_error": "As it's run here, against 16 measured levels of s and p elements on a site (13 in Si or Ge), this method was 0.10 eV off on average, or 10% of the gap (42% at worst), and mostly too high, where guessing mid-gap is 31% off. That passed our mark. It gave no value for 2 more. The tests of the method as it's run here weren't blind: the calculation, and our rules for which values count, were refined after results on those cases had been seen, though nothing was fitted to them."}, "values": {"host_band_gap_eV": 9.23, "stable_charges": [2, 0, -1, -2], "further_charges_may_be_stable": true, "transition_levels": [{"charges": "+2/0", "above_valence_band_eV": 6.11, "below_conduction_band_eV": 3.12}, {"charges": "0/-1", "above_valence_band_eV": 6.68, "below_conduction_band_eV": 2.55}, {"charges": "-1/-2", "above_valence_band_eV": 7.11, "below_conduction_band_eV": 2.13}]}}}, "formation_energy_from_the_elements_in_mid_gap": {"about": "The guest comes from its element at 0 K, and any atom that it replaces returns to its own, so no compound limits their chemical potentials. The Fermi level is in the middle of HSE06's gap, and each method has its own lowest charge there. The elements have r²SCAN's structures and magnetic orders in each method, but for weak moments and moves worth under 0.05 eV, and any change that r²SCAN found in a larger supercell is added in each. Unless it's noted otherwise, the r²SCAN and rev-vdW-DF2 values are VASP's, shifted by our DFT code's difference from it on single points in r²SCAN. The HSE06 value comes from the same code and supercells as its levels, with no dispersion forces. The rev-vdW-DF2 value comes from single points in VASP on r²SCAN's structures and spins, at each charge within 0.5 eV of the lowest in r²SCAN. HSE06's and rev-vdW-DF2's formation energies haven't been checked against measurements. The shift of VASP's values is 0.34 eV downwards.", "r²SCAN": {"program": "VASP, shifted towards our DFT code", "charge": 2, "energy_eV": 7.9}, "HSE06": {"program": "our DFT code", "charge": 2, "energy_eV": 7.61, "by_charge_with_fermi_level_at_valence_band_top_eV": {"+2": 0.42, "0": 9.62, "−1": 14.91, "−2": 20.58}}, "rev-vdW-DF2": {"program": "VASP, shifted towards our DFT code", "charge": 2, "energy_eV": 7.51}, "agreement": {"on_the_sign": "they agree", "spread_eV": 0.39, "spread_as_percent_of_the_mean_size": 5}}, "explaining_quantities": {"about": "These are for the first supercell, and the charges that came out stable, except those whose energy is only an estimate. Each functional relaxes from the last one's structure, and stops once it's predicted to gain under 8 meV more (16 in r²SCAN, after its first step), so distances may be a few hundredths of an Å off its own minimum, or still the last one's. One k-point can split bonds that should be equal, by as much as 6% for a soft centre in a narrow gap, and so a splitting of that size doesn't show a real distortion. A guest's move off its site may be false too. Orbitals are Kohn–Sham ones at the supercell's one k-point, which misses the band edges, and count from that functional's own valence-band top with no correction for the cell's charge, so they aren't transition levels. The nearest atoms needn't all be bonded.", "host_band_edges_on_r²SCAN's_structure_with_the_mean_potentials_aligned": {"r²SCAN": {"valence_band_top_eV": 0.0, "conduction_band_bottom_eV": 6.2}, "HSE06": {"valence_band_top_eV": -0.86, "conduction_band_bottom_eV": 6.32}}, "host_static_permittivity_in_r²SCAN_principal_values": [8.0, 8.0, 8.0], "r²SCAN": {"moments_and_shares": "within VASP's atomic spheres", "nearest_atoms_of_the_replaced_atom_Å": {"O": [1.94, 1.94, 1.94, 1.94]}, "by_charge": {"+2": {"nearest_atoms_Å": {"O": [1.31, 1.31, 1.31, 2.62]}, "guest_off_its_site_Å": 0.64, "largest_move_of_a_host_atom_Å": 0.56, "the_cell's_moment_μB": 0, "highest_filled_orbital": {"eV": 0.59, "percent_on_the_guest": 0}, "lowest_empty_orbital": {"eV": 5.37, "percent_on_the_guest": 55}}, "0": {"nearest_atoms_Å": {"O": [1.37, 1.38, 2.32], "Mg": [2.22]}, "guest_off_its_site_Å": 1.23, "largest_move_of_a_host_atom_Å": 0.44, "the_cell's_moment_μB": 0, "highest_filled_orbital": {"eV": 2.45, "percent_on_the_guest": 41}, "lowest_empty_orbital": {"eV": 5.87, "percent_on_the_guest": 63}}, "-1": {"nearest_atoms_Å": {"O": [1.23, 2.46], "Al": [2.07, 2.49]}, "guest_off_its_site_Å": 1.48, "largest_move_of_a_host_atom_Å": 0.82, "the_cell's_moment_μB": 1, "moment_on_the_guest_μB": 0.38, "highest_filled_orbital": {"eV": 2.99, "percent_on_the_guest": 49}, "lowest_empty_orbital": {"eV": 4.94, "percent_on_the_guest": 51}}, "-2": {"nearest_atoms_Å": {"O": [1.3], "Al": [1.99, 2.06, 2.61]}, "guest_off_its_site_Å": 1.71, "largest_move_of_a_host_atom_Å": 0.97, "the_cell's_moment_μB": 2, "moment_on_the_guest_μB": 0.68, "highest_filled_orbital": {"eV": 3.78, "percent_on_the_guest": 44}, "lowest_empty_orbital": {"eV": 5.54, "percent_on_the_guest": 41}}}}, "HSE06": {"moments_and_shares": "Hirshfeld's and Voronoi's, in our DFT code", "nearest_atoms_of_the_replaced_atom_Å": {"O": [1.94, 1.94, 1.94, 1.94]}, "by_charge": {"+2": {"nearest_atoms_Å": {"O": [1.29, 1.3, 1.29, 2.66]}, "guest_off_its_site_Å": 0.67, "largest_move_of_a_host_atom_Å": 0.58, "the_cell's_moment_μB": 0, "highest_filled_orbital": {"eV": 0.54, "percent_on_the_guest": 1}, "lowest_empty_orbital": {"eV": 6.86, "percent_on_the_guest": 44}}, "0": {"nearest_atoms_Å": {"O": [1.35, 1.35, 2.37], "Mg": [2.22]}, "guest_off_its_site_Å": 1.25, "largest_move_of_a_host_atom_Å": 0.46, "the_cell's_moment_μB": 0, "highest_filled_orbital": {"eV": 2.6, "percent_on_the_guest": 45}, "lowest_empty_orbital": {"eV": 7.3, "percent_on_the_guest": 57}}, "-1": {"nearest_atoms_Å": {"O": [1.21, 2.49], "Al": [2.07, 2.49]}, "guest_off_its_site_Å": 1.49, "largest_move_of_a_host_atom_Å": 0.8, "the_cell's_moment_μB": 1, "moment_on_the_guest_μB": 0.55, "highest_filled_orbital": {"eV": 3.19, "percent_on_the_guest": 53}, "lowest_empty_orbital": {"eV": 6.29, "percent_on_the_guest": 53}}, "-2": {"nearest_atoms_Å": {"O": [1.29], "Al": [2.0, 2.07, 2.6]}, "guest_off_its_site_Å": 1.7, "largest_move_of_a_host_atom_Å": 0.96, "the_cell's_moment_μB": 2, "moment_on_the_guest_μB": 0.99, "highest_filled_orbital": {"eV": 3.98, "percent_on_the_guest": 51}, "lowest_empty_orbital": {"eV": 6.76, "percent_on_the_guest": 44}}}}, "DD-RSH-CAM": {"moments_and_shares": "Hirshfeld's and Voronoi's, in our DFT code", "nearest_atoms_of_the_replaced_atom_Å": {"O": [1.95, 1.95, 1.95, 1.95]}, "by_charge": {"+2": {"nearest_atoms_Å": {"O": [1.28, 1.28, 1.28, 2.74]}, "guest_off_its_site_Å": 0.71, "largest_move_of_a_host_atom_Å": 0.6, "the_cell's_moment_μB": 0, "highest_filled_orbital": {"eV": 0.53, "percent_on_the_guest": 1}, "lowest_empty_orbital": {"eV": 9.55, "percent_on_the_guest": 33}}, "0": {"nearest_atoms_Å": {"O": [1.32, 1.32, 2.34], "Mg": [2.2]}, "guest_off_its_site_Å": 1.29, "largest_move_of_a_host_atom_Å": 0.49, "the_cell's_moment_μB": 0, "highest_filled_orbital": {"eV": 2.89, "percent_on_the_guest": 47}, "lowest_empty_orbital": {"eV": 10.04, "percent_on_the_guest": 41}}, "-1": {"nearest_atoms_Å": {"O": [1.2, 2.55], "Al": [2.06, 2.49]}, "guest_off_its_site_Å": 1.5, "largest_move_of_a_host_atom_Å": 0.79, "the_cell's_moment_μB": 1, "moment_on_the_guest_μB": 0.56, "highest_filled_orbital": {"eV": 3.39, "percent_on_the_guest": 54}, "lowest_empty_orbital": {"eV": 8.77, "percent_on_the_guest": 53}}, "-2": {"nearest_atoms_Å": {"O": [1.27], "Al": [2.0, 2.07, 2.59]}, "guest_off_its_site_Å": 1.71, "largest_move_of_a_host_atom_Å": 0.96, "the_cell's_moment_μB": 2, "moment_on_the_guest_μB": 1.02, "highest_filled_orbital": {"eV": 4.21, "percent_on_the_guest": 54}, "lowest_empty_orbital": {"eV": 9.26, "percent_on_the_guest": 44}}}}}, "structure": {"host": {"relaxed_in": "r²SCAN", "relaxed_by": "our DFT code", "origin_choice": 2, "cell": {"a": 8.085}, "sites": [["Mg", "8a", 0.125, 0.125, 0.125], ["Al", "16d", 0.5, 0.5, 0.5], ["O", "32e", 0.2636, 0.2636, 0.2636]], "starting_structure": "a measured one from the Crystallography Open Database"}, "defect_in_r²SCAN": {"supercell_vectors_Å": [[-8.085, -4.042, 4.042], [-4.042, 4.042, 8.085], [-4.042, 8.085, -4.042]], "the_16_nearest_atoms_from_the_guest_by_charge_Å": {"+2": [["O", -0.59, 1.01, -0.59], ["O", 1.03, -0.57, -0.57], ["O", -0.57, -0.58, 1.03], ["O", 1.5, 1.55, 1.5], ["Mg", -1.67, -1.68, -1.67], ["O", -0.52, -2.81, -0.52], ["O", -0.54, -0.55, -2.82], ["O", -2.82, -0.55, -0.54], ["Al", -0.61, -2.73, 1.35], ["Al", 1.35, -2.73, -0.61], ["Al", -0.62, 1.33, -2.75], ["Al", -2.75, 1.33, -0.62], ["Al", 1.34, -0.61, -2.77], ["Al", -2.77, -0.61, 1.34], ["O", 1.24, 1.25, -2.79], ["O", -2.79, 1.25, 1.24]], "0": [["O", -0.14, 1.32, -0.33], ["O", -0.13, -0.33, 1.33], ["Mg", -0.96, -1.43, -1.41], ["O", 2.15, -0.62, -0.63], ["O", -2.33, -0.38, -0.38], ["Al", -2.19, 1.52, -0.47], ["Al", -2.21, -0.47, 1.51], ["O", 0.12, -2.69, -0.37], ["O", 0.07, -0.39, -2.7], ["Al", -0.03, 1.47, -2.55], ["Al", -0.01, -2.55, 1.48], ["O", -2.26, 1.43, 1.42], ["O", 2.14, 1.73, 1.66], ["Al", 2.02, -2.48, -0.49], ["Al", 1.99, -0.5, -2.5], ["O", -1.9, -2.33, 1.59]], "-1": [["O", 0.84, 0.9, -0.08], ["Al", -1.99, 0.56, -0.12], ["O", -0.03, -1.47, 1.97], ["Al", 0.19, 0.66, -2.39], ["O", -2.15, -1.34, -0.02], ["Mg", -0.78, -2.25, -1.07], ["O", 0.27, -1.23, -2.38], ["O", -1.67, 0.73, -2.03], ["O", -2.06, 0.52, 1.77], ["O", 2.33, -1.51, -0.34], ["Al", 0.25, 2.8, -0.13], ["O", -1.64, 2.47, -0.22], ["Al", -1.91, -1.4, 1.88], ["O", 2.06, 0.55, -2.39], ["O", 2.35, 0.87, 2.02], ["O", 0.11, 2.51, -2.03]], "-2": [["O", 0.92, 0.86, 0.34], ["Al", -1.95, 0.4, 0.11], ["Al", 0.12, 0.41, -2.01], ["Al", 0.27, 2.59, 0.17], ["Mg", -0.75, -2.39, -0.77], ["O", -2.13, -1.51, 0.27], ["O", -1.8, 0.6, -1.83], ["O", 0.28, -1.5, -2.16], ["O", -1.66, 2.32, 0.06], ["O", -0.02, -1.69, 2.31], ["O", 2.32, -1.7, -0.06], ["O", 0.08, 2.33, -1.74], ["O", -2.05, 0.34, 2.04], ["O", 2.05, 0.34, -2.09], ["Al", -1.88, -1.56, 2.17], ["Al", 2.18, -1.56, -1.91]]}}}, "notes": {"on all the methods": ["Charges from +2 to −2 were calculated, in a supercell of 84 atoms whose images lie 9.9 Å apart. There, at one mean-value k-point, away from Γ, VASP relaxed 96 defect structures with PBEsol, and then, with r²SCAN, the best at each charge that the defect held. A relaxation stops, often at its first step in the second functional, once it is predicted to gain under 4 meV more in the first or 8 meV in the second (16 after its first step), and that gain is counted. One that runs out of steps may have up to 50 meV left. The size correction (after Kumagai and Oba) uses a static permittivity of 8.0. Of the structures in PBEsol, 60 began from random distortions, at charges of +2, +1, 0, −1 and −2. Where PBEsol left other forms near the best there, the lowest few were relaxed in r²SCAN too. Last, ten in PBEsol began from the best structure of a nearby charge. That stage, with its finds carried to nearby charges, lowered the first supercell's own state by 0.60 eV at −1 and 2.26 eV at −2. Since the first supercell's size can decide between close structures, one more of them, at a charge of −2, was relaxed in r²SCAN in a larger one too. No clearly lower state came of that.", "Only the nearest neighbours are listed, so longer bonds may be left out.", "Every value leaves out spin–orbit coupling, which in r²SCAN hardly changes the host's gap.", "The host was relaxed with its symmetry kept. On a coarser k-mesh that both codes took, VASP's gap with the supercell's PAW files differs from our DFT code's in HSE06 by −0.018 eV (−0.3%), and in DD-RSH-CAM by −0.079 eV (−0.9%). The conduction-band bottom is set by our DFT code's gap, so depths below it from VASP's cells would change by as much against VASP's own.", "DD-RSH-CAM's share of exact exchange comes from the electronic permittivity in r²SCAN, and wasn't made self-consistent. Fitted to the screening in the random-phase approximation on r²SCAN's bands, its inverse range is 1.50 Å⁻¹.", "The search can still miss a lower structure. In 91 settled defects of a random sample, twelve further random starting structures at each charge that they held lowered the least energy at some Fermi level by over 0.1 eV in 11, in r²SCAN's first supercell. The median of those falls was 0.4 eV (17% of the gap), and the largest 1.9 eV. Counting unstable charges too, 27 of 424 states fell by over 0.1 eV. This record's values include no such further random structures.", "To scale any error here, 0.1 eV is 1.4% of this crystal's gap in HSE06. The tests and other runs of ours that the methods' notes cite mostly used earlier builds of the programs."], "on r²SCAN": ["Aligned by the mean electrostatic potential, HSE06's valence-band top lies 0.86 eV below r²SCAN's, and its conduction-band bottom 0.11 eV above r²SCAN's, whose gap is 6.20 eV with the supercell's settings. Unless it is said below, a deep level stays put while those edges move, so its depth changes by that edge's shift.", "With r²SCAN, VASP also relaxed the states that are stable or nearly so in a larger supercell, of 182 atoms whose images lie 12.8 Å apart, and corrected them likewise. That changed their energies by +0.12 eV at +2, +0.04 eV at +1, +0.06 eV at 0, +0.04 eV at −1 and +0.07 eV at −2. The results include those changes, while the structures and the relaxation that follows a capture are the first cell's. Any other charge takes the change of the nearest one that was repeated. Counting from the valence-band top, the first cell alone gave (+2/0) at 4.54 eV; (0/−1) at 5.24 eV; (−1/−2) at 5.64 eV. A still larger cell might move the formation energy by up to as much again, either way.", "The level (+2/0) takes more than one electron at once, but there the charge +1 lies 0.04 eV higher, so near that a negative U isn't shown.", "At a charge of +2, it has 3 O at 1.31 Å, where Mg had 4 O at 1.94 Å (of which 1 O is now 2.62 Å away), and lies 0.6 Å off the site. At a charge of 0, it has 2 O at 1.37 Å, where Mg had 4 O at 1.94 Å (of which 2 O are now 2.32 to 3.22 Å away), and lies 1.2 Å off the site. At a charge of −1, with one unpaired electron and 62% of the atoms' spin on one C, it has 1 O at 1.23 Å, where Mg had 4 O at 1.94 Å (of which 3 O are now 2.46 to 3.22 Å away), and lies 1.5 Å off the site, and one O atom has moved 0.8 Å off its site. At a charge of −2, with two unpaired electrons and 79% of the atoms' spin on one C and one O, it has 1 O at 1.30 Å, where Mg had 4 O at 1.94 Å (of which 3 O are now 2.86 to 3.41 Å away), and lies 1.7 Å off the site, and one O atom has moved 1.0 Å off its site.", "Of that relaxation, 0.45 eV is the correction for the cell's size, mostly for the ions' polarisation beyond it. The motion and its forces are only those within the cell. By the forces that set off that motion, the phonons' mean energy is 80 meV, and so the Huang–Rhys factor is 31. The two states' parabolas cross 0.42 eV up, which is the classical barrier to capture without light. Any error in HSE06's gap passes into these energies. That isn't among the levels above, since the state at a charge of +1 misses being stable by 0.04 eV where it comes nearest. In that state, with one unpaired electron and 64% of the atoms' spin on one C, it has 3 O at 1.40 Å, where Mg had 4 O at 1.94 Å (of which 1 O is now 2.98 Å away), and lies 1.0 Å off the site. Stiff modes rule the phonons' mean energy, so the Huang–Rhys factor is a lower bound. The hole is taken from its band's edge, though by this method it first traps itself in this crystal, by 0.67 eV, which would lower the zero-phonon line by as much. In our tests of an earlier version of this method in GaN, emission peaks were 0.15 to 0.9 eV too low, or 4 to 26% of its gap.", "The search stops at a charge of −2, though the defect may have room for more electrons. So a level may be missing, and the formation energy too high where the Fermi level is high.", "O₂ is taken as no richer than at 1000 K and 1 bar, and all else is at 0 K. With the Fermi level less than 1.57 eV above the valence-band top its energy is below zero, so it would form until it had pushed the Fermi level back.", "HSE06 often makes so wide a gap too narrow, by a few tenths of an eV or, in the widest, by over 2 eV, so levels may lie further from one edge or both than is given, and one just inside the true gap may be missed. The edges' error also passes into the formation energies of charged states, and of those with a shallow or localised carrier.", "The chemical potentials rest on energies at 0 K in r²SCAN, by our DFT code, of the elements, the host and any competing phases, each relaxed within its symmetry and searched for lower magnetic states in small cells. Those phases were picked from lists of known and predicted crystals by earlier calculations and learned potentials' estimates, so one may have been missed. Unmeasured cells that seem to be only the host with a little of the guest weren't counted."], "on HSE06": ["Our DFT code then relaxed the perfect cell and six of the defect's structures in HSE06, on the same lattice. The perfect cell's atoms hardly moved. The valence-band top and the gap of 7.18 eV are HSE06's by our DFT code for the crystal's own cell, whose atoms were relaxed likewise, but on a k-mesh and with its symmetry kept. That hardly changed the gap.", "At each structure's end our DFT code searched for a lower electronic state, with the net spin free. The atoms were held in that search, so it can miss a state that is lower only once they have moved. For the states that count it found none more than 0.03 eV lower.", "With r²SCAN, VASP also relaxed the states that are stable or nearly so in a larger supercell, of 182 atoms whose images lie 12.8 Å apart, and corrected them likewise. That changed their energies by +0.12 eV at +2, +0.04 eV at +1, +0.06 eV at 0, +0.04 eV at −1 and +0.07 eV at −2. HSE06 wasn't run in that cell, and its energies at those charges are given the same changes. Any other charge takes the change of the nearest one that was repeated.", "As the Fermi level rises through the gap, the defect's charge goes from +2 to 0, then −1, then −2. (+2/0) lies 4.60 eV above the valence-band top and 2.58 eV below the conduction-band bottom. It takes more than one electron at once (negative U), and there the charge +1 lies 0.12 eV higher. (0/−1) lies 5.29 eV above the valence-band top and 1.89 eV below the conduction-band bottom. (−1/−2) lies 5.67 eV above the valence-band top and 1.51 eV below the conduction-band bottom.", "Counting from the valence-band top, the study from r²SCAN's energies, in the same gap, has (+2/0) at 4.50 eV; (0/−1) at 5.22 eV; (−1/−2) at 5.67 eV.", "At a charge of +2, it has 3 O at 1.29 Å, where Mg had 4 O at 1.94 Å (of which 1 O is now 2.66 Å away), and lies 0.7 Å off the site. At a charge of 0, it has 2 O at 1.35 Å, where Mg had 4 O at 1.94 Å (of which 2 O are now 2.38 to 3.23 Å away), and lies 1.2 Å off the site. At a charge of −1, with one unpaired electron and 55% of the atoms' spin on one C, it has 1 O at 1.21 Å, where Mg had 4 O at 1.94 Å (of which 3 O are now 2.49 to 3.22 Å away), and lies 1.5 Å off the site, and one O atom has moved 0.8 Å off its site. At a charge of −2, with two unpaired electrons and 70% of the atoms' spin on one C and one O, it has 1 O at 1.29 Å, where Mg had 4 O at 1.94 Å (of which 3 O are now 2.86 to 3.39 Å away), and lies 1.7 Å off the site, and one O atom has moved 1.0 Å off its site.", "The defect's own relaxation in HSE06 gained 0.03 eV at +2, 0.02 eV at +1, 0.04 eV at 0, 0.03 eV at −1 and 0.02 eV at −2.", "The following capture's numbers are only for information, and aren't settled, since one of its two states isn't counted as stable. At a charge of 0 the defect can capture a hole from the valence-band top, which frees 4.48 eV. The atoms then move, by 3.8 amu^½ Å in mass-weighted distance, and give 2.68 eV to phonons, so the emission peaks at 1.81 eV. Of that relaxation, 0.46 eV is the correction for the cell's size, mostly for the ions' polarisation beyond it. The motion and its forces are only those within the cell. By the forces that set off that motion, the phonons' mean energy is 85 meV, and so the Huang–Rhys factor is 31. That makes the band 1.13 eV wide at half its height in the cold, and 1.17 eV at 300 K. The two states' parabolas cross 0.30 eV up, which is the classical barrier to capture without light. Any error in HSE06's gap passes into these energies. This capture is at the level (+1/0), 4.48 eV above the valence-band top and 2.70 eV below the conduction-band bottom. That isn't among the levels above, since the state at a charge of +1 misses being stable by 0.12 eV where it comes nearest. In that state, with one unpaired electron and 50% of the atoms' spin on one C, it has 3 O at 1.39 Å, where Mg had 4 O at 1.94 Å (of which 1 O is now 3.01 Å away), and lies 1.0 Å off the site.", "The search stops at a charge of −2, though the defect may have room for more electrons. So a level may be missing where the Fermi level is high.", "HSE06 often makes so wide a gap too narrow, by a few tenths of an eV or, in the widest, by over 2 eV, so levels may lie further from one edge or both than is given, and one just inside the true gap may be missed.", "The search can miss holes that are trapped on separate anions, and the hybrid was given a further start for them only where its notes say so, on one choice of atoms. So a state with several holes may lie lower than any here, by some tenths of an eV or more, which would move or add levels on the valence band's side."], "on DD-RSH-CAM": ["Our DFT code then relaxed the perfect cell and six of the defect's structures in DD-RSH-CAM, on the same lattice. The perfect cell's atoms moved by up to 0.01 Å, which gained 0.05 eV, and the defect's structures were given the same moves beforehand. The valence-band top and the gap of 9.24 eV are DD-RSH-CAM's by our DFT code for the crystal's own cell, whose atoms were relaxed likewise, but on a k-mesh and with its symmetry kept. That narrowed the gap by 0.02 eV. DD-RSH-CAM's share of exact exchange falls from 100% at short range to 34% at long range, which is the inverse of the crystal's electronic permittivity, and is half way between at 0.3 Å.", "At each structure's end our DFT code searched for a lower electronic state, with the net spin free. The atoms were held in that search, so it can miss a state that is lower only once they have moved. For the states that count it found none more than 0.03 eV lower.", "With r²SCAN, VASP also relaxed the states that are stable or nearly so in a larger supercell, of 182 atoms whose images lie 12.8 Å apart, and corrected them likewise. That changed their energies by +0.12 eV at +2, +0.04 eV at +1, +0.06 eV at 0, +0.04 eV at −1 and +0.07 eV at −2. DD-RSH-CAM wasn't run in that cell, and its energies at those charges are given the same changes. Any other charge takes the change of the nearest one that was repeated.", "As the Fermi level rises through the gap, the defect's charge goes from +2 to 0, then −1, then −2. (+2/0) lies 6.11 eV above the valence-band top and 3.12 eV below the conduction-band bottom. It takes more than one electron at once (negative U), and there the charge +1 lies 0.20 eV higher. (0/−1) lies 6.68 eV above the valence-band top and 2.55 eV below the conduction-band bottom. (−1/−2) lies 7.11 eV above the valence-band top and 2.13 eV below the conduction-band bottom.", "Counting from the valence-band top, the study from r²SCAN's energies, in HSE06's gap of 7.2 eV, has (+2/0) at 4.50 eV; (0/−1) at 5.22 eV; (−1/−2) at 5.67 eV. That puts (+2/0) 2.68 eV, (0/−1) 1.96 eV and (−1/−2) 1.51 eV below HSE06's conduction-band bottom.", "At a charge of +2, it has 3 O at 1.28 Å, where Mg had 4 O at 1.95 Å (of which 1 O is now 2.74 Å away), and lies 0.7 Å off the site. At a charge of 0, it has 2 O at 1.32 Å, where Mg had 4 O at 1.95 Å (of which 2 O are now 2.46 to 3.29 Å away), and lies 1.3 Å off the site. At a charge of −1, with one unpaired electron and 57% of the atoms' spin on one C, it has 1 O at 1.20 Å, where Mg had 4 O at 1.95 Å (of which 3 O are now 2.56 to 3.23 Å away), and lies 1.5 Å off the site, and one O atom has moved 0.8 Å off its site. At a charge of −2, with two unpaired electrons and 72% of the atoms' spin on one C and one O, it has 1 O at 1.27 Å, where Mg had 4 O at 1.95 Å (of which 3 O are now 2.91 to 3.42 Å away), and lies 1.7 Å off the site, and one O atom has moved 1.0 Å off its site.", "The defect's own relaxation in DD-RSH-CAM gained 0.17 eV at +2, 0.13 eV at +1, 0.17 eV at 0, 0.11 eV at −1 and 0.05 eV at −2.", "The following capture's numbers are only for information, and aren't settled, since one of its two states isn't counted as stable. At a charge of 0 the defect can capture a hole from the valence-band top, which frees 5.91 eV. The atoms then move, by 4.3 amu^½ Å in mass-weighted distance, and give 2.82 eV to phonons, so the emission peaks at 3.09 eV. Of that relaxation, 0.48 eV is the correction for the cell's size, mostly for the ions' polarisation beyond it. The motion and its forces are only those within the cell. By the forces that set off that motion, the phonons' mean energy is 94 meV, and so the Huang–Rhys factor is 30. That makes the band 1.21 eV wide at half its height in the cold, and 1.24 eV at 300 K. The two states' parabolas cross 0.85 eV up, which is the classical barrier to capture without light. Any error in DD-RSH-CAM's gap passes into these energies. This capture is at the level (+1/0), 5.91 eV above the valence-band top and 3.33 eV below the conduction-band bottom. That isn't among the levels above, since the state at a charge of +1 misses being stable by 0.20 eV where it comes nearest. In that state, with one unpaired electron and 50% of the atoms' spin on one C, it has 3 O at 1.37 Å, where Mg had 4 O at 1.95 Å (of which 1 O is now 3.11 Å away), and lies 1.1 Å off the site.", "The search stops at a charge of −2, though the defect may have room for more electrons. So a level may be missing where the Fermi level is high.", "In our tests on oxides of Zn, Cd or main-group metals, DD-RSH-CAM's gap was usually wider than the measured one, in nine of them by 0.7 eV on average. So this gap may be too wide, and levels may lie nearer one edge or both than is given.", "The search can miss holes that are trapped on separate anions, and the hybrid was given a further start for them only where its notes say so, on one choice of atoms. So a state with several holes may lie lower than any here, by some tenths of an eV or more, which would move or add levels on the valence band's side."]}, "run_times": ["HSE06 single point, with a search for lower states, in our DFT code, 2 runs (84 atoms): 163 to 222 s each on 8 vCPUs (AMD EPYC).", "HSE06 relaxation, with a search for lower states, in our DFT code, 7 runs (84 atoms): 75 to 1,407 s each on 8 vCPUs (AMD EPYC, Intel Xeon).", "HSE06 band edges of the host in our DFT code (14 atoms): 12 s on 16 vCPUs (AMD EPYC).", "HSE06 relaxation of the host's own cell in our DFT code (14 atoms): 20 s on 8 vCPUs (AMD EPYC).", "HSE06 band edges of the host in our DFT code (14 atoms): 80 s on 8 vCPUs (Intel Xeon).", "DD-RSH-CAM single point, with a search for lower states, in our DFT code, 2 runs (84 atoms): 335 to 380 s each on 8 vCPUs (AMD EPYC).", "DD-RSH-CAM relaxation, with a search for lower states, in our DFT code, 7 runs (84 atoms): 305 to 1,906 s each on 8 vCPUs (AMD EPYC, Intel Xeon).", "DD-RSH-CAM band edges of the host in our DFT code (14 atoms): 18 s on 16 vCPUs (AMD EPYC).", "DD-RSH-CAM relaxation of the host's own cell in our DFT code (14 atoms): 108 s on 8 vCPUs (Intel Xeon).", "DD-RSH-CAM band edges of the host in our DFT code (14 atoms): 52 s on 8 vCPUs (AMD EPYC).", "HSE06 single point of a reference in our DFT code, 2 runs (2 to 4 atoms): 24 s each on 8 vCPUs (AMD EPYC).", "r²SCAN single point, with a search for lower states, in our DFT code, 5 runs (84 atoms): 32 to 80 s each on 8 vCPUs (AMD EPYC).", "r²SCAN single point of a reference in our DFT code, 2 runs (2 to 4 atoms): 4 s each on 8 vCPUs (AMD EPYC).", "G₀W₀ of the host in our DFT code (14 atoms): 7 s on 16 vCPUs (AMD EPYC).", "G₀W₀ of a doped supercell in our DFT code, 2 runs (84 atoms): 133 to 135 s each on 16 vCPUs (Intel Xeon)."]}